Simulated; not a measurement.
{"formula": "La3RuPd", "space_group": "P-1", "property": "relaxed structure and formation energy", "method": {"name": "r²SCAN", "program": "dft", "known_error": "On alloys and other crystals with few anions or none in our tests, it missed measured formation enthalpies by 0.05 eV per atom and volumes by 1.5% on average. Its competing phases and elements may have used any of our builds. Put on one zero, their energies agreed within 0.13 meV per atom in nine of ten, but about one magnetic run in fifty ended in another state."}, "notes": ["The hull is built from a list of measured and predicted phases of these elements, in the same method. Most of those were relaxed by a learned potential and then loosely by DFT, which in a few left the potential's cell as it was.", "In our tests the cohesive energies of 22 transition metals missed by 0.4 eV per atom on average, and a compound carries its elements' errors in proportion.", "The states at the Fermi level are averaged over about 0.1 eV.", "A label such as La1 counts that element's sites, in the structure's order.", "The formation energy is relative to double hcp La, hcp Ru and fcc Pd (ferromagnetic in r²SCAN, unlike the real metal; the moments lower that metal by about 10 meV per Pd atom).", "Our list of phases has no other structure of this formula, so none was compared."], "values": {"formation_energy_eV_per_atom": -0.477, "energy_above_hull_meV_per_atom": 52, "cohesive_energy_eV_per_atom": 4.91, "band_gap_eV": 0.0, "states_at_fermi_level_per_eV_per_atom": 0.78, "unenhanced_sommerfeld_coefficient_mJ_per_K2_per_mol_of_atoms": 1.84, "density_g_per_cm3": 7.25, "volume_Å3_per_atom": 28.61, "magnetic_order": "none", "dimensions_of_bonding": 3, "is_polar": false, "nearest_neighbours_Å": {"La–Ru": 2.57, "Pd–Pd": 2.84}, "neighbours": {"La1": "3 Ru (1 at 2.70, 1 at 3.22 and 1 at 3.60 Å), 2 Pd at 3.07 and 3.10 Å and 8 La at 3.74 to 4.03 Å", "La2": "2 Ru at 2.57 and 3.52 Å, 4 Pd (1 at 3.06 and 3 at 3.47 to 3.95 Å) and 6 La at 3.70 to 4.03 Å", "La3": "2 Ru at 2.85 and 2.89 Å, 2 Pd at 2.96 and 3.03 Å and 8 La at 3.65 to 3.93 Å", "Ru": "7 La at 2.57 to 3.60 Å and 1 Ru at 2.75 Å", "Pd": "1 Pd at 2.84 Å and 7 La at 2.96 to 3.54 Å"}, "lowest_mixture_of_other_formulas": [{"formula": "La2Ru", "space_group": "Pnma", "share_of_atoms": 0.6, "formation_energy_eV_per_atom": -0.319, "structure_is_from": "OQMD"}, {"formula": "LaPd", "space_group": "Cmcm", "share_of_atoms": 0.4, "formation_energy_eV_per_atom": -0.844, "structure_is_from": "the Materials Project"}], "energy_above_that_mixture_meV_per_atom": 52}, "structure": {"cell": {"a": 6.549, "b": 6.516, "c": 7.657, "alpha": 78.21, "beta": 89.5, "gamma": 63.93}, "sites": [["La", "2i", 0.071, 0.1529, 0.1544], ["La", "2i", 0.262, 0.1918, 0.6657], ["La", "2i", 0.4226, 0.4888, 0.23], ["Ru", "2i", 0.3821, 0.8819, 0.9621], ["Pd", "2i", 0.1781, 0.7744, 0.5003]], "relaxed_in": "r²SCAN", "before_relaxation": {"source": "a calculated one from the Alexandria database", "space_group": "P-1", "cell": {"a": 6.419, "b": 6.527, "c": 7.715, "alpha": 78.56, "beta": 89.46, "gamma": 64.63}, "sites": [["La", "2i", 0.0646, 0.1582, 0.1532], ["La", "2i", 0.2687, 0.1903, 0.6615], ["La", "2i", 0.4136, 0.4915, 0.2282], ["Ru", "2i", 0.3888, 0.8736, 0.9627], ["Pd", "2i", 0.1899, 0.7829, 0.4975]]}}, "notes_on_the_results": {"notes": ["DFT reaches this structure both by itself and after a learned potential has taken the relaxation's first steps. No distortion of lower symmetry was looked for, except any that an order of spins or orbitals brings, so the crystal may be unstable against one.", "No lower state came from starting with parallel or opposed spins."]}, "run_times": {"relaxation_and_ground_state": ["The learned potential PET-MAD, first guess at the structure, which DFT may not use (10 atoms): 16 s on 4 vCPUs (AMD EPYC).", "r²SCAN single point, 2 runs (10 atoms, spin-polarised): 2.7 min (40 k-points) and 3.5 min (48 k-points) on 4 vCPUs (Intel Xeon).", "r²SCAN single point, 11 runs (10 atoms): from 5 s (120 k-points, light settings) to 72 s (120 k-points, spin-polarised, light settings) on 16 vCPUs, summing to 7.8 min.", "r²SCAN relaxation, 3 runs (10 atoms): from 26 s (144 k-points, 4 steps) to 1.9 min (144 k-points, 9 steps) on 16 vCPUs (Intel Xeon), summing to 2.8 min.", "r²SCAN single point with band energies (10 atoms, 180 k-points, bands at 394 k-points): 53 s on 16 vCPUs (Intel Xeon).", "Together these used 3.5 vCPU-hours."]}}